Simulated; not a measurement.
{"formula": "La3Y", "space_group": "I4/mmm", "property": "orbital make-up of the electronic states", "method": {"name": "r²SCAN, with Löwdin's projections of the states", "program": "our DFT code", "known_error": "In our tests on 61 crystals, our DFT code and VASP agreed within 0.05 eV on a centre and 1 point on a share nine times in ten, but another choice of orbitals often changes a share by 10 to 60% of itself, and typically moves a centre by 0.1 eV, or by 0.3 for an early metal's d and 0.7 for a metal's p."}, "notes": ["Our DFT code projects the states on free atoms' orbitals, made orthogonal by Löwdin's method, and our own script averages over energy, so counts and shares are approximate.", "A shell's centre is the mean energy of the middle 80% of its filled states, over all its element's atoms, and its marks are the means around their 10% and 90% points. Its count includes its share of the bonds, so a formally empty shell has one too.", "Energies are from the Fermi level, and states are counted down to −12 eV, or −17 for La 5d and Y 4d. A shell may have gaps between its marks, so its centre is a mean and needn't be a level. Weight in a distant band can pull a mark far out, and the centre too.", "Densities of states are of both spins, and are converged to about 5%, except beside narrow peaks and in dips. Those at the Fermi level are averaged over about 0.1 eV, so beside a steep edge they take in its tail.", "The rest of the states lies in shells that aren't named, such as most elements' outer s, or in no orbital, as between the atoms. Most metals' empty p shells aren't projected on, so their neighbours' counts and shares take in part of that weight.", "The d shells of La and Y are wide enough to take in part of the neighbours' states, so their weight in the filled states and at the Fermi level can be too high.", "The f shell of La is empty in the free atom, so its count is mixed in from other states, and its weight in the filled states and at the Fermi level depends much on the projection."], "caution": "The crystal's structure or ground state is in some doubt; see the notes after the results.", "structure": {"cell": {"a": 5.25, "c": 10.529}, "sites": [["La", "2a", 0, 0, 0], ["La", "4d", 0, 0.5, 0.25], ["Y", "2b", 0, 0, 0.5]], "relaxed_in": "r²SCAN", "starting_structure": "a calculated one from the Alexandria database"}, "values": {"filled_shells": {"La 5d": {"electrons_per_atom": 2.4, "centre_eV": -0.85, "lower_mark_eV": -1.8, "upper_mark_eV": -0.2}, "La 4f": {"electrons_per_atom": 0.1, "centre_eV": -0.5, "lower_mark_eV": -1.3, "upper_mark_eV": -0.1}, "Y 4d": {"electrons_per_atom": 1.7, "centre_eV": -0.77, "lower_mark_eV": -1.5, "upper_mark_eV": -0.1}}, "states_at_the_fermi_level_per_eV_per_atom": 1.63, "mean_states_per_eV_per_atom_in_ranges_from_the_fermi_level": {"−1.5 to 0 eV": 1.58, "−0.3 to 0 eV": 1.63, "0 to 0.3 eV": 1.45, "0 to 1.5 eV": 1.64}, "shares_at_the_fermi_level_percent": {"La 5d": 65, "Y 4d": 20, "La 4f": 7, "the rest": 8}, "states_at_the_fermi_level_per_eV_per_atom_of_its_element": {"La 5d": 1.42, "La 4f": 0.15, "Y 4d": 1.29}}, "ground_state": {"method": "r²SCAN", "program": "our DFT code", "energy_above_hull_meV_per_atom": 34, "magnetic_order": "none"}, "notes_on_the_results": {"notes": ["Within 1.5 eV of the Fermi level the density of states, per eV and atom and averaged over about 0.1 eV, is highest (2.05) at +1.05 eV. Within 1.5 eV of the Fermi level it is lowest (0.79) at the lower end of that range.", "The remaining notes are on the crystal's structure and ground state.", "Another structure of this formula, one built by analogy with a form of Nd₃Y, in space group P-6m2, lies 29 meV per atom below the crystal."]}, "run_times": {"this_property": ["Our DFT code, r²SCAN single point with density of states (4 atoms, 8×8×8 k-mesh, 14×14×14 k-mesh for the density of states): 52 s on 4 vCPUs (Intel Xeon)."]}}